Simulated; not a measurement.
{"step": "CH3CHCH* → CH3CCH* + H*", "face": "IrSi(011)", "about": "Part of a network of reactions for the thermal atomic layer deposition of IrSi on itself. The slab was cut from the crystal at rev-vdW-DF2's lattice (a = 5.556, b = 3.295, c = 6.265 Å), and is 7.4 Å thick, with its lowest 50% of atoms held and Si outermost. In rev-vdW-DF2 it had the lowest surface energy, by only 1 to 3%, of 38 endings of 9 low-index faces that aren't polar, each in its smallest cell, at chemical potentials midway between those of the film's equilibria with its two neighbouring solids. In rev-vdW-DF2's tests of this slab with Cl, CO and an adatom, a finer k-mesh than the energies' moved an energy of adsorption by up to 0.03 eV (1.6%), and more held layers by 0.07 eV (4.1%), where the percentages are of those energies' mean size.", "method": "Plane-wave PAW DFT in our DFT code. rev-vdW-DF2 made the structures and vibrations, from starts that learned potentials proposed, and r²SCAN+rVV10, optB88-vdW and RPBE are single points on those structures. optB88-vdW is close kin to rev-vdW-DF2, so their agreement shows little, and RPBE has no dispersion, so it binds large fragments too weakly. A star marks what is adsorbed. Each fragment is alone in its cell on a clean face, where a film that grows is crowded and rough. Energies are electronic, with no zero-point energy unless they say so. The slab is Ir48Si48, with its lowest 48 atoms held, in a cell of 1.57 nm² by 25 Å, with a dipole correction. Its k-mesh is 2×2 shifted for structures and 2×2 shifted for energies, which are extrapolated from a Gaussian smearing of 0.2 eV. Each energy had a search for lower electronic states. rev-vdW-DF2's also tested for a magnet, and the other methods have spin only where it found one. Wavenumbers are with the slab held still, so by the reduced mass the stretch of a bond to one of its atoms is too low, by up to about half where that atom is much the lighter. Reactants and products are each at their lowest found, and apart, from runs that aren't among those timed here. Atoms count as bonded within 1.22 times the sum of their covalent radii plus 0.1 Å, and hollows of different stacking aren't told apart.", "search": "The learned potential PET-MAD began 18 scans and 40 guesses with the bonds half made, and refined the lowest, which it also tried at 24 other places. Another learned potential climbed from 32 copies of the lowest tops. DFT tried 3 of the lowest paths, and a lower one may exist. Moves between sites and conformers are taken to be faster than the step. One calculator jumped between all these structures, which is the likely cause of any warning on its trajectory's energy.", "known_errors": ["Against 15 barriers of small molecules on Ru, Rh, Ir and NiAl, derived from measurements (three are those of functionals that match molecular beams, one of them RPBE), the mean absolute error was 0.41 eV (46% of the mean size) in rev-vdW-DF2, 0.50 (55%) in r²SCAN+rVV10, 0.35 (39%) in optB88-vdW and 0.16 (18%) in RPBE. On average rev-vdW-DF2 put the 7 from the gas 0.56 eV (77%) too low, the 5 splittings on the surface 0.29 eV (31%) too low and the 3 recombinations 0.28 eV (22%) too high. In rev-vdW-DF2, 29 differences between them of over 0.2 eV (0.87 on average) were 58% off, and 86% had the right sign. So rev-vdW-DF2 missed our pass mark (0.2 eV and 25%, with differences under 50% off and 85% right in sign). RPBE met it. Trends between faces are barely tested. No measured case had a halogen, a precursor or a large ligand, or was on Mo or a silicide.", "A random 162 steps were searched again on PET-MAD alone, about three times as hard and from another seed. In rev-vdW-DF2 its top was over 0.1 eV lower (about 14% of a typical barrier) in 24, and that much higher in 11. Only 10 of the lower ones were converged saddles that lead to the products, and those were at most 0.5 eV lower.", "As a test of the program alone, VASP made r²SCAN+rVV10 single points on the same structures for 1099 steps of smaller fragments without spin. Its barriers differed from our DFT code's by a mean 0.004 eV (0.6% of their mean size), and by at most 0.03."], "outcome": "The top is a saddle that was converged on DFT's forces, with a negative curvature along its mode. DFT relaxations from its two sides gave the structures before and after it. Those could stop at 0.05 eV/Å, so either may be a shelf and no true minimum.", "top_above_the_reactants_eV": {"rev-vdW-DF2": 0.94, "r²SCAN+rVV10": 0.89, "optB88-vdW": 1.06, "RPBE": 1.05, "range": "0.17 eV, 17% of their mean size (0.17 eV without RPBE)"}, "reaction_energy_eV": {"rev-vdW-DF2": 0.09, "r²SCAN+rVV10": -0.07, "optB88-vdW": 0.19, "RPBE": 0.23, "range": "0.30 eV, 207% of their mean size (0.26 eV without RPBE)", "signs": "differ"}, "rates": {"about": "By transition-state theory, at kT/h over the highest in free energy of the top and the two sides, with no tunnelling, diffusion or count of equivalent paths. Where two fragments meet, a constant is per site, and is to be multiplied by both coverages. The adsorbate's atoms vibrate harmonically on a rigid slab, with imaginary modes and those under 50 cm⁻¹ raised to that, which understates the entropy of what is loosely bound.", "°C": [200, 300, 400], "forward": {"rev-vdW-DF2_zero_point_change_to_the_top_eV": -0.15, "rev-vdW-DF2_prefactor_over_the_top_at_300_°C_per_s": "8.6e+12", "log10_rate_constant_per_s": {"rev-vdW-DF2": [4.4, 6.0, 7.1], "r²SCAN+rVV10": [5.0, 6.5, 7.5], "optB88-vdW": [3.2, 4.9, 6.2], "RPBE": [3.2, 5.0, 6.2], "range": [1.8, 1.6, 1.3], "range_without_RPBE": [1.8, 1.6, 1.3]}}, "backward": {"rev-vdW-DF2_zero_point_change_to_the_top_eV": -0.04, "rev-vdW-DF2_prefactor_over_the_top_at_300_°C_per_s": "5.4e+12", "log10_rate_constant_per_s": {"rev-vdW-DF2": [4.0, 5.6, 6.7], "r²SCAN+rVV10": [2.8, 4.6, 5.8], "optB88-vdW": [3.8, 5.4, 6.5], "RPBE": [4.3, 5.8, 6.9], "range": [1.5, 1.2, 1.1], "range_without_RPBE": [1.2, 1.0, 0.9]}}}, "in_rev-vdW-DF2": {"apart": {"CH3CHCH*": "C to 1 Ir and 1 Si; C to 1 Si", "CH3CCH*": "C to 1 Ir and 1 Si (×2)", "H*": "H to 1 Ir"}, "along_the_path": {"before": {"eV_against_the_top_on_the_structures_mesh": -0.94, "parting_C3–H4_Å": 1.11, "bonded": "C to 1 Ir and 1 Si; C to 1 Si"}, "top": {"eV_against_the_top_on_the_structures_mesh": 0.0, "parting_C3–H4_Å": 1.62, "bonded": "C to 1 Ir and 1 Si (×2); H to 1 Ir"}, "after": {"eV_against_the_top_on_the_structures_mesh": -0.38, "parting_C3–H4_Å": 2.48, "bonded": "C to 1 Ir and 1 Si (×2); H to 2 Ir"}}, "at_the_top": {"bonds_to_the_slab_Å": {"C1–Si(s)": [1.86], "C1–Ir(s)": [2.21], "C3–Si(s)": [1.88], "C3–Ir(s)": [2.45], "H4–Ir(s)": [1.64]}, "own_bonds_Å": {"C1–H2": 1.1, "C1–C3": 1.51, "C3–C5": 1.51, "C5–H6": 1.1, "C5–H7": 1.1, "C5–H8": 1.1}, "bader_charge_e": -1.32, "bader_charges_e": {"C1": -0.79, "H2": 0.05, "C3": -0.67, "H4": -0.01, "C5": 0.03, "H6": 0.01, "H7": 0.03, "H8": 0.03}, "work_function_eV": {"clean": 4.95, "with_it": 4.59}, "d_band_centre_of_the_bonded_atoms_when_clean_eV": -2.11, "largest_move_of_a_slab_atom_Å": 0.26, "wavenumbers_cm-1": "596i 112 157 238 328 331 415 553 611 672 790 858 975 1068 1096 1149 1345 1418 1428 2002 2918 2976 3002 3009", "structure_Å": "C1 0.00 0.00 1.20; H2 -0.68 0.34 1.99; C3 0.65 -1.36 1.36; H4 2.13 -1.16 0.74; C5 1.29 -1.75 2.67; H6 2.00 -0.99 3.03; H7 0.48 -1.85 3.42; H8 1.80 -2.72 2.59; Ir(s) -0.96 -0.24 -0.78; Si(s) 1.06 1.07 0.10; Ir(s) 1.71 -1.19 -0.84; Si(s) -0.29 -2.42 0.13"}}, "run_times": ["a search for a fragment's poses with the learned potential PET-MAD (104 atoms): 1,184 s on 16 vCPUs (Intel Xeon).", "a search for a step's saddles with the learned potential PET-MAD (104 atoms): 1,041 s on 16 vCPUs (Intel Xeon).", "rev-vdW-DF2 search for a saddle and its ends in our DFT code, with the learned potential PET-MAD choosing the steps (104 atoms): 1,142 s on 16 vCPUs (AMD EPYC).", "rev-vdW-DF2 relaxation of a slab in our DFT code (96 atoms): 55 s on 16 vCPUs (AMD EPYC).", "rev-vdW-DF2 single point on a slab in our DFT code, with a search for lower electronic states, 3 runs (96 to 104 atoms): 29 to 266 s each on 16 vCPUs (AMD EPYC).", "r²SCAN+rVV10 single point on a slab in our DFT code, with a search for lower electronic states, 2 runs (96 to 104 atoms): 116 to 240 s each on 16 vCPUs (AMD EPYC, Intel Xeon).", "optB88-vdW single point on a slab in our DFT code, with a search for lower electronic states, 2 runs (96 to 104 atoms): 31 to 38 s each on 16 vCPUs (AMD EPYC).", "RPBE single point on a slab in our DFT code, with a search for lower electronic states, 2 runs (96 to 104 atoms): 21 to 27 s each on 16 vCPUs (AMD EPYC).", "searches for saddles and their ends with a learned potential, and not DFT (104 atoms): 32 s on one shared H100.", "rev-vdW-DF2 force constants of an adsorbate by finite differences in our DFT code, 2 runs (104 atoms): 472 to 754 s each on 16 vCPUs (AMD EPYC, Intel Xeon)."]}